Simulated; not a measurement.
{"title": "Selective deposition: binding and first reactions of HfCpCl₃ [trichloro(cyclopentadienyl)hafnium] on bare Ru(0001)", "notation": "A star marks what is bound to the surface. Cp is cyclopentadienyl.", "series": [{"series": "Selective deposition: HfCpCl₃ [trichloro(cyclopentadienyl)hafnium] on each surface", "what_changes": "the surface"}, {"series": "Selective deposition: each precursor on bare Ru(0001)", "what_changes": "the precursor"}], "method": {"slab": "The slab was cut from the bulk crystal, with 4 atomic layers. The lowest 2 are held at the bulk's places. For this record DFT relaxed all but the 32 held atoms of the slab's 64 (Ru₆₄), in a periodic cell of 10.79 by 10.79 Å at 120° (1.01 nm²) that is 27.5 Å high.", "dft": "Plane-wave PAW DFT, with a cutoff of 510 eV (around which the plane waves fade out), a 3×3 mesh of k-points shifted from Γ by 0.5 and 0.5 of a step, Gaussian smearing of 0.2 eV and a dipole correction. Each gas is one molecule in a box, at the same cutoff. Structures were converged on r²SCAN+rVV10's own forces, to 0.03 eV/Å unless a doubt says otherwise, by our optimiser, in which a learned potential only chooses the next point. Each energy is then a single point with a search for lower electronic states, magnetic ones included. The values in optB88-vdW, rev-vdW-DF2 and RPBE are such single points on r²SCAN+rVV10's structures, and not those methods' own minima or saddles. RPBE has no dispersion term, so can put a state that dispersion binds, as it does a large adsorbed molecule, far too high.", "search_for_poses": "Poses of the whole molecule were proposed by the learned potential PET-MAD-S 1.6.0 and another learned potential, from 240 starts and by brief heating. DFT relaxed 7 of the lowest. The bound state is the lowest that stayed whole, of those and of the reactions' own starts, and a lower one may exist.", "search_for_reactions": "The sorts of reaction were chosen by rule, from the molecule's groups and the face's sites. Each was searched with the potential PET-MAD (PET-MAD-S 1.6, learned from r²SCAN without spin), with D3(BJ) added, from many docked starts at a few sites of each kind and from the lowest poses, by climbing from half-made bonds and by driving them. DFT followed the likeliest paths of the likeliest sorts, going by their tops and by how firmly their products are held. A product is its own path's, and a lower one may lie at another site. A saddle has a negative curvature in DFT, and was followed down on both sides. No barrier was searched for between the gas, the bound state and a path's own start. A lower path, or another reaction altogether, may exist.", "warnings": "The optimiser's points go through the program's interface for dynamics, which can warn of a trajectory's energy whenever the search jumps to an unrelated structure. A real change of electronic state at a given structure shows against its single point, and is then listed as a doubt.", "states": "All of these are r²SCAN+rVV10's, unless a key names another method. An atom's number is its place in the cell, and a bonded neighbour is any atom within about 1.3 times the sum of the covalent radii, which at a saddle can be a mere contact. Energies count from the surface before the step, with any arriving gas far away. An imaginary wavenumber is from DFT's curvature along a direction that the optimiser's model gave, so its size is a lower limit. Where a molecule has no bound empty level, its LUMO is a state of its box. A d band's centre is taken from 10 eV below the Fermi level to 5 eV above. The dipole is the whole cell's, and is positive where its positive end is on top. Lists of vibrations hold the other atoms still, and so can give a smaller imaginary one. Positions are those of the molecule and the atoms that hold it, with the vacuum along +z."}, "known_errors": ["This method's transition states missed our check against measurements: r²SCAN+rVV10 put 18 of 19, mostly of small molecules on silicon and metals, lower against the gas than experiments do, and was off by 0.38 eV on average (76% of their mean size, or 3.7 decades in a rate at 250 °C), and rev-vdW-DF2 by 0.30 eV (59%). A second check judged r²SCAN+rVV10's mean errors by pass marks that we fixed beforehand. Its measurements are mostly of small molecules, and its desorptions mostly of weakly bound ones, near 200 K. The 55 free-energy barriers to desorption from metals were 22% off, mostly too high, which passes, but is no better than guessing one value for all (rev-vdW-DF2 was 30% off, mostly too low, and misses). Without Au and Ag r²SCAN+rVV10's error is 32%, which would miss. The 31 on bare oxides and graphite were 18% off, which passes (rev-vdW-DF2 was 29% off, and misses). The 20 prefactors of desorption were 1.5 decades off, mostly too high, which only just passes, but is no better than guessing one value for all. The 16 free-energy barriers to a first reaction on metals were 26% off, mostly too low, which misses (rev-vdW-DF2 was 26% off, mostly too low, and misses). The 14 free-energy barriers to a layer's decomposition on metals were 51% off, mostly too high, which misses, and is no better than guessing one value for all (rev-vdW-DF2 was 50% off, and misses). The worst was four times too high, in a perfect layer that left its fragments no free site, and 3 more layers gave no value. The 10 chances that a precursor reacts at a collision were 4.2 decades off, too high in 8, which misses, and is no better than guessing one value for all (rev-vdW-DF2 was 4.0 decades off, too high in 8, and misses). About half of those references are our estimates from the dose that saturates a face, whereas the calculation is for its best site. The 12 chances that H₂ or CH₄ reacts at a collision with a metal were 1.6 decades off, too high in 12, which passes (rev-vdW-DF2 was 1.0 decades off, too high in 10, and passes). The 43 full layers' densities were 27% off, which misses. On metals the outcome was right for 42 of 43 molecules that react on heating, and 18 of 27 that leave whole, which misses. Another 5 of its slowest cases hadn't ended. No rate was checked for a precursor of Mo, Ru or Hf, on a native oxide, or for any precursor on a layer.", "In r²SCAN+rVV10, 39 bound states moved by 0.02 eV on average (1% of the binding), and by 0.2 eV at most. The tops of 34 fastest reactions moved by 0.11 eV (11% of the barrier): four were lower by 0.1 to 0.5 eV, and three were higher, the worst by 0.8 and 1.2 eV. Once a slower reaction's top fell by 0.5 eV, which made it the fastest. Both searches share their potentials and their rules for sites, so they can miss the same path.", "Outside the rates, energies are electronic ones, extrapolated to no smearing, with no zero-point, thermal or entropy terms and no spin–orbit coupling. They hold for this slab and coverage, and the slab's size wasn't varied for this case.", "The face is one ideal slab, without steps, defects or impurities other than any that its description names, and it carries one such molecule in each cell.", "These are calculated steps on ideal slabs, and no forecast of whether or where a film grows, even where the methods agree. A rule that we built on such steps called 22 of 50 published cases of selective deposition rightly (44%), where always saying “no selectivity” gets 25."], "doubts": ["Some of these results are doubtful; see the notes after them."], "binding": {"value": {"quantity": "adsorption energy, which is negative where it binds. With its sign turned it's the barrier to desorption, if none lies in the way of adsorption", "eV": {"r²SCAN+rVV10": -3.56, "optB88-vdW": -2.87, "rev-vdW-DF2": -3.04, "RPBE": -0.45}, "agreement": "The slab's 3 methods with dispersion agree on the sign, and span 0.69 eV, or 19% of r²SCAN+rVV10's value. RPBE, without dispersion, has the same sign as r²SCAN+rVV10."}, "relaxed_poses_above_the_lowest_in_r²SCAN+rVV10_eV": "0.00, 0.61, 0.61, 0.61, 0.62, 0.72, 0.73. These are the relaxations' own energies, before any search for a lower magnetic state.", "held_by": "4 bonds between its Hf and the face's Ru, 5 bonds between its C and the face's Ru and 2 bonds between its Cl and the face's Ru", "shortest_distances_Å": {"its Hf to the face's Ru": 2.5, "its C to the face's Ru": 2.16, "its Cl to the face's Ru": 2.5}, "its_most_stretched_bond": "Hf–C, by 104%", "states": {"the surface alone": {"bonded_neighbours_Å": {"Ru60": "9 Ru at 2.57 to 2.70", "Ru61": "9 Ru at 2.57 to 2.70"}, "bader_charges_e": {"Ru60": -0.06, "Ru61": -0.06}, "work_function_eV": 5.15, "d_band_centres_from_the_fermi_level_eV": {"Ru60": -1.65, "Ru61": -1.65}, "dipole_e_Å": 0.02}, "the free molecule": {"bonded_neighbours_Å": {"Hf65": "Cl78 2.33, Cl76 2.33, Cl77 2.33, C66 2.47, C69 2.48, C68 2.48, C67 2.48, C70 2.48", "C68": "H73 1.08, C67 1.41, C69 1.42, Hf65 2.48"}, "bader_charges_e": {"Hf65": 2.33, "C68": -0.15}, "homo_lumo_gap_eV": {"r²SCAN+rVV10": 4.69}}, "the bound molecule": {"bonded_neighbours_Å": {"Ru60": "Hf65 2.50, 9 Ru at 2.55 to 2.83", "Ru61": "C68 2.16, 9 Ru at 2.63 to 2.77, Hf65 3.08", "Hf65": "H73 2.22, Cl77 2.36, Cl76 2.48, Cl78 2.48, Ru60 2.50, Ru57 2.95, Ru61 3.08, Ru56 3.40, C68 2.72", "C68": "H73 1.12, C69 1.49, C67 1.49, Ru61 2.16, Hf65 2.72"}, "bader_charges_e": {"Ru60": -0.4, "Ru61": 0.06, "Hf65": 2.04, "C68": -0.22, "sum over the atoms from the gas": -0.42}, "work_function_eV": 4.63, "dipole_e_Å": 0.28}}, "vibrations": {"method": "r²SCAN+rVV10, harmonic, with imaginary wavenumbers written as negative", "moving_atoms": "C5H5Cl3Hf", "zero_point_energy_less_the_reactants_eV": -0.08, "wavenumbers_per_cm": [3175, 3164, 3157, 3131, 2762, 1370, 1355, 1319, 1254, 1185, 1135, 1057, 1032, 981, 926, 921, 905, 861, 789, 778, 762, 758, 585, 572, 373, 344, 322, 292, 273, 259, 181, 176, 160, 142, 131, 120, 91, 88, 72, 61, 41, 33]}}, "reactions": [{"sort": "scission of one of its C–H bonds", "equation": "HfCpCl₃ → C₅H₄Cl₃Hf* + H*, by C–H scission", "reacting_bonds": {"where_the_path's_search_began": "at a C bonded to two C, one H and one Hf, over one Ru atom", "bonds_to_break": ["C66–H71"], "pairs_that_the_search_drew_together": ["H71–Ru61", "C66–Ru61"]}, "outcome": "One saddle was found on the path. The product has a lower form, which a learned potential found and DFT relaxed, and the way to it wasn't calculated. The reaction energy is that form's.", "values": [{"quantity": "barrier, from the bound molecule to the highest saddle", "eV": {"optB88-vdW": 1.14, "rev-vdW-DF2": 1.07, "RPBE": 1.15}}, {"quantity": "energy of the highest saddle, from the reactants apart", "eV": {"optB88-vdW": -1.73, "rev-vdW-DF2": -1.97, "RPBE": 0.7}}, {"quantity": "reaction energy with all the products on the surface, from the reactants apart", "eV": {"r²SCAN+rVV10": -3.08, "optB88-vdW": -2.27, "rev-vdW-DF2": -2.51, "RPBE": 0.05}, "agreement": "The slab's 3 methods with dispersion agree on the sign, and span 0.81 eV, or 26% of r²SCAN+rVV10's value. RPBE, without dispersion, has the opposite sign to r²SCAN+rVV10."}], "notes": ["In the potential, 1 of the 39 paths that were found reached the product with no saddle."], "states": [{"state": "the path's start", "is": "a minimum", "energy_eV": -2.94, "lengths_Å": {"C66–H71": 1.08, "H71–Ru61": 2.65, "C66–Ru61": 3.23}, "bonded_neighbours_Å": {"Ru61": "9 Ru at 2.59 to 2.72, Hf65 3.42", "H71": "C66 1.08"}, "bader_charges_e": {"Ru61": -0.05, "C66": -0.17, "H71": 0.07, "sum over the atoms from the gas": -0.25}, "work_function_eV": 4.04, "dipole_e_Å": 0.61, "other_bonds_since_the_reactants": "Ru49–Hf65, Ru49–Cl76, Ru50–Hf65, Ru50–Cl77, Ru51–Cl77, Ru52–Cl76, Ru53–Cl76, Ru54–Hf65 and 3 more formed"}, {"state": "the saddle", "is": "a saddle", "lengths_Å": {"C66–H71": 1.53, "H71–Ru61": 1.74, "C66–Ru61": 2.13}, "imaginary_wavenumber_per_cm": 932, "bonded_neighbours_Å": {"Ru61": "H71 1.74, C66 2.13, 9 Ru at 2.68 to 2.76, Hf65 3.21", "C66": "C67 1.43, C70 1.43, Ru61 2.13, Hf65 2.40", "H71": "Ru61 1.74"}, "bader_charges_e": {"Ru61": 0.1, "C66": -0.32, "H71": -0.03, "sum over the atoms from the gas": -0.58}, "work_function_eV": 4.06, "dipole_e_Å": 0.6, "other_bonds_since_the_reactants": "Ru49–Hf65, Ru49–Cl76, Ru50–Hf65, Ru50–Cl77, Ru51–Cl77, Ru52–Cl76, Ru53–Cl76, Ru54–Hf65 and 3 more formed"}, {"state": "the path's end", "is": "a minimum", "energy_eV": -2.79, "lengths_Å": {"C66–H71": 2.24, "H71–Ru61": 1.83, "C66–Ru61": 2.08}, "bonded_neighbours_Å": {"Ru61": "H71 1.83, C66 2.08, 9 Ru at 2.71 to 2.76, Hf65 3.34", "C66": "C70 1.43, C67 1.43, Ru61 2.08, Hf65 2.36", "H71": "Ru61 1.83, Ru60 1.86, Ru57 1.86"}, "bader_charges_e": {"Ru61": 0.21, "C66": -0.32, "H71": -0.23, "sum over the atoms from the gas": -0.83}, "work_function_eV": 4.16, "dipole_e_Å": 0.54, "other_bonds_since_the_reactants": "Ru49–Hf65, Ru49–Cl76, Ru50–Hf65, Ru50–Cl77, Ru51–Cl77, Ru52–Cl76, Ru53–Cl76, Ru54–Hf65 and 5 more formed"}, {"state": "the settled product", "bonded_neighbours_Å": {"Ru61": "C66 2.28, 9 Ru at 2.57 to 2.80, Hf65 2.78", "C66": "C70 1.44, C67 1.45, Ru60 2.16, Ru61 2.28, Hf65 2.65", "H71": "Ru60 1.87, Ru56 1.90, Ru55 1.90"}, "bader_charges_e": {"Ru61": -0.07, "C66": -0.35, "H71": -0.28}, "work_function_eV": 4.44, "dipole_e_Å": 0.39}], "vibrations_at_its_top": {"method": "r²SCAN+rVV10, harmonic, with imaginary wavenumbers written as negative", "moving_atoms": "C5H5Cl3HfRu", "zero_point_energy_less_the_reactants_eV": -0.2, "wavenumbers_per_cm": [3218, 3203, 3161, 3160, 1503, 1436, 1409, 1353, 1322, 1208, 1134, 1073, 1045, 1031, 897, 876, 860, 858, 817, 804, 658, 602, 415, 375, 301, 280, 273, 241, 215, 212, 209, 183, 176, 171, 150, 142, 141, 127, 110, 104, 91, 79, 55, 50, -941]}, "positions_Å": {"the saddle": "Ru49 12.18 0.72 12.32; Ru50 10.76 3.19 12.32; Ru51 9.41 5.45 12.29; Ru52 13.47 -1.57 12.29; Ru53 14.86 0.76 12.30; Ru54 13.52 3.14 12.39; Ru55 12.13 5.49 12.30; Ru61 9.43 0.78 12.46; Hf65 11.53 1.98 14.56; C66 9.45 0.78 14.59; C67 10.34 -0.02 15.36; C68 10.69 0.68 16.55; C69 9.98 1.91 16.55; C70 9.20 1.96 15.37; H71 8.38 0.16 13.69; H72 10.72 -0.99 15.06; H73 11.36 0.33 17.32; H74 10.02 2.66 17.32; H75 8.56 2.78 15.07; Cl76 13.42 0.02 14.36; Cl77 10.77 4.60 14.36; Cl78 13.66 3.22 14.90", "the settled product": "Ru49 12.18 0.77 12.36; Ru50 10.78 3.17 12.37; Ru52 13.50 -1.57 12.30; Ru53 14.84 0.79 12.31; Ru55 12.15 5.45 12.31; Ru56 16.19 -1.56 12.30; Ru60 8.11 -1.51 12.42; Ru61 9.37 0.74 12.31; Ru62 8.08 3.13 12.32; Hf65 10.80 1.32 14.63; C66 8.99 -0.56 14.14; C67 10.15 -1.14 14.79; C68 10.30 -0.61 16.09; C69 9.25 0.34 16.29; C70 8.46 0.36 15.12; H71 6.75 -2.33 13.40; H72 10.76 -1.99 14.43; H73 11.05 -0.88 16.81; H74 9.08 0.91 17.18; H75 7.59 0.99 14.97; Cl76 13.46 -0.06 14.29; Cl77 9.45 3.48 14.49; Cl78 12.16 2.38 16.25"}}, {"sort": "scission of its Hf–Cl bond", "equation": "HfCpCl₃ → Hf(C₅H₅)Cl₂* + Cl*", "reacting_bonds": {"where_the_path's_search_began": "over one Ru atom", "bonds_to_break": ["Hf65–Cl77"], "pairs_that_the_search_drew_together": ["Hf65–Ru55", "Cl77–Ru55"]}, "outcome": "One saddle was found on the path.", "values": [{"quantity": "barrier, from the bound molecule to the highest saddle", "eV": {"optB88-vdW": 0.58, "rev-vdW-DF2": 0.66, "RPBE": 0.37}}, {"quantity": "energy of the highest saddle, from the reactants apart", "eV": {"optB88-vdW": -2.28, "rev-vdW-DF2": -2.39, "RPBE": -0.08}}, {"quantity": "reaction energy with all the products on the surface, from the reactants apart", "eV": {"r²SCAN+rVV10": -3.2, "optB88-vdW": -2.6, "rev-vdW-DF2": -2.68, "RPBE": -0.54}, "agreement": "The slab's 3 methods with dispersion agree on the sign, and span 0.60 eV, or 19% of r²SCAN+rVV10's value. RPBE, without dispersion, has the same sign as r²SCAN+rVV10."}], "states": [{"state": "the saddle", "is": "a saddle", "lengths_Å": {"Hf65–Cl77": 3.08, "Hf65–Ru55": 2.81, "Cl77–Ru55": 2.45}, "imaginary_wavenumber_per_cm": 39, "bonded_neighbours_Å": {"Ru55": "Cl77 2.45, 9 Ru at 2.63 to 2.75, Hf65 2.81", "Cl77": "Ru55 2.45, Ru60 2.53, Ru56 2.54, Hf65 3.08"}, "bader_charges_e": {"Ru55": -0.12, "Hf65": 1.99, "Cl77": -0.54, "sum over the atoms from the gas": -0.25}, "work_function_eV": 4.11, "dipole_e_Å": 0.58, "other_bonds_since_the_reactants": "Ru50–Hf65, Ru53–Cl76, Ru54–Hf65, Ru56–Cl77, Ru58–Cl76, Ru59–Hf65, Ru59–Cl78 and Ru60–Cl77 formed"}, {"state": "the path's end", "is": "a minimum", "energy_eV": -3.2, "lengths_Å": {"Hf65–Cl77": 4.2, "Hf65–Ru55": 3.76, "Cl77–Ru55": 2.5}, "bonded_neighbours_Å": {"Ru55": "Cl77 2.50, 9 Ru at 2.59 to 2.75", "Hf65": "Cl78 2.44, Cl76 2.45, C68 2.47, C67 2.48, C69 2.49, C70 2.49, C66 2.50, Ru54 2.59, Ru58 3.05, Ru59 3.08"}, "bader_charges_e": {"Ru55": 0.07, "Hf65": 2.01, "Cl77": -0.51, "sum over the atoms from the gas": -0.21}, "work_function_eV": 4.16, "dipole_e_Å": 0.55, "other_bonds_since_the_reactants": "Ru54–Hf65, Ru56–Cl77, Ru58–Hf65, Ru58–Cl76, Ru59–Hf65, Ru59–Cl78 and Ru60–Cl77 formed"}]}], "other_sorts_that_were_searched": [{"sort": "scission of its Hf–C₅H₅ bond", "equation": "HfCpCl₃ → HfCl₃* + C₅H₅*", "outcome": "The potential ranked it behind those above, so DFT didn't follow it."}], "rates": {"about": "Rates are by transition-state theory, from each named method's energies on r²SCAN+rVV10's structures, with a value for each temperature. The spread is the range of the methods' logarithms. rev-vdW-DF2 and optB88-vdW are close kin, so their agreement shows little. Gases are ideal, with their translation, rigid rotation, symmetry number and spin. Calculated vibrations are r²SCAN+rVV10's harmonic ones, of the whole molecule and of the surface's light atoms that it engages. A small imaginary one counts as real, and any under 50 cm⁻¹ is raised to that. Every site is taken to cover 0.2 nm², to match the calculated one, to ignore its neighbours and to trap each molecule that strikes it while it's empty. Desorption follows from that by detailed balance. “At once” marks a constant over kT/h, about 10¹³ s⁻¹, where this theory fails and no spread is given. A reaction's rate is how fast an unreacted site is converted for good, if that were its only reaction. A product can fall back until its by-product leaves, or until a further step uses it up, which is assumed to take a second. Only the time that a site spends unreacted is counted, so a rate can exceed that step's. An H atom that splits off an arriving molecule on a metal is assumed not to return. The rate includes the wait for a molecule, so it can't exceed the collisions, and methods that all reach that limit may still differ on the barrier. Tunnelling, other conformers and a weakly bound molecule's free gliding are left out, so the spread isn't the whole error. These are single steps on an ideal face, and not rates of growth.", "celsius": [150, 250, 350, 450], "gas_pressure_Pa": 10, "log10_collisions_with_a_site_per_second": [4.1, 4.1, 4.1, 4.0], "the_whole_molecule": {"vibrations": "calculated", "entropy_of_adsorption_J_per_mol_K_at_250_C_and_1_bar": -209, "desorption": {"log10_prefactor_per_second_at_250_C": 18.8, "log10_rate_constant_per_second": {"r²SCAN+rVV10": [-23.5, -15.4, -9.9, -6.0], "rev-vdW-DF2": [-17.3, -10.4, -5.7, -2.4], "optB88-vdW": [-15.3, -8.7, -4.3, -1.2], "spread": [8.2, 6.7, 5.6, 4.8]}}, "log10_share_of_sites_taken_if_it_did_not_react": {"r²SCAN+rVV10": [0.0, 0.0, 0.0, 0.0], "rev-vdW-DF2": [0.0, 0.0, 0.0, 0.0], "optB88-vdW": [0.0, 0.0, 0.0, 0.0], "spread": [0.0, 0.0, 0.0, 0.0]}}, "reactions": [{"equation": "HfCpCl₃ → C₅H₄Cl₃Hf* + H*, by C–H scission", "note": "By r²SCAN+rVV10 at 150 °C its H could return within a second, so its rate holds only if that H is carried off.", "vibrations": "calculated", "over_its_transition_state_from_the_bound_molecule": {"log10_prefactor_per_second_at_250_C": 13.0, "log10_rate_constant_per_second": {"rev-vdW-DF2": [1.2, 3.5, 5.0, 6.1], "optB88-vdW": [0.4, 2.8, 4.5]}}, "log10_reverse_rate_constant_per_second": {"rev-vdW-DF2": [5.9, 7.2, 8.1, 8.7], "optB88-vdW": [5.9, 7.2, 8.0, 8.7]}, "log10_chance_that_a_colliding_molecule_reacts_before_it_leaves": {"r²SCAN+rVV10": [0.0, 0.0, 0.0, 0.0], "rev-vdW-DF2": [0.0, 0.0, 0.0, 0.0], "optB88-vdW": [0.0, 0.0, 0.0, 0.0], "spread": [0.0, 0.0, 0.0, 0.0]}, "log10_rate_per_site_per_second_if_it_were_the_only_reaction": {"r²SCAN+rVV10": [3.6, 4.0, 4.0], "rev-vdW-DF2": [1.2, 3.4, 4.0, 4.0], "optB88-vdW": [0.4, 2.8, 3.9, 4.0]}}, {"equation": "HfCpCl₃ → Hf(C₅H₅)Cl₂* + Cl*", "note": "By r²SCAN+rVV10 at 150 °C its product mostly falls back, so its rate rests on the assumed further step, and would be higher if that is quicker, as when its parts move apart on the metal or one of them desorbs.", "vibrations": "calculated", "over_its_transition_state_from_the_bound_molecule": {"log10_prefactor_per_second_at_250_C": 12.8, "log10_rate_constant_per_second": {"rev-vdW-DF2": [4.0, 5.7, 6.8, 7.7], "optB88-vdW": [4.9, 6.4, 7.4, 8.2]}}, "log10_rate_per_site_per_second_if_it_were_the_only_reaction": {"r²SCAN+rVV10": [-4.8, -3.1, -2.7], "rev-vdW-DF2": [-4.9, -3.9, -3.2, -2.7], "optB88-vdW": [-3.0, -2.4, -2.1]}}]}, "notes_on_the_results": {"doubts": ["The bound molecule has a bond far longer than in the gas (Hf–C, by 104%), so it's only loosely called whole. Its binding, and the barriers that count from it, are those of a molecule that has already opened or partly come apart."]}, "run_times": ["placing of the adsorbate's starts, by geometry alone: 4 s on 4 vCPUs (AMD EPYC).", "relaxations with a learned potential, and not DFT, 2 runs (78 atoms): 3 to 37 s each on one shared H100.", "anneals by molecular dynamics, and relaxations with a learned potential, and not DFT, 3 runs (78 atoms): 50 to 76 s each on one shared H100.", "search for poses with the learned potential PET-MAD-S 1.6.0 and D3 (78 atoms): 1,102 s on 16 vCPUs (AMD EPYC).", "r²SCAN+rVV10 relaxation, with the learned potential PET-MAD choosing the steps, 9 runs (64 to 78 atoms): 88 to 497 s each on 16 vCPUs (AMD EPYC, Intel Xeon).", "r²SCAN+rVV10 single point, with a search for lower electronic states, 10 runs (64 to 78 atoms): 664 to 1,758 s each on 16 vCPUs (AMD EPYC, Intel Xeon).", "r²SCAN+rVV10 relaxation of a molecule in the DFT code, with the learned potential PET-MAD choosing the steps (14 atoms): 46 s on 8 vCPUs (AMD EPYC).", "r²SCAN+rVV10 single point of a molecule in the DFT code, with a search for lower electronic states (14 atoms): 61 s on 8 vCPUs (AMD EPYC).", "search for the step's paths with the learned potential PET-MAD and D3(BJ), 3 runs (78 atoms): 1,845 to 6,797 s each on 16 vCPUs (AMD EPYC).", "r²SCAN+rVV10 search for saddles and their ends in the DFT code, with the learned potential PET-MAD choosing the steps, 2 runs (78 atoms): 1,219 to 1,505 s each on 32 vCPUs (AMD EPYC).", "rev-vdW-DF2 single point of a molecule in the DFT code, with a search for lower electronic states (14 atoms): 72 s on 8 vCPUs (Intel Xeon).", "optB88-vdW single point of a molecule in the DFT code, with a search for lower electronic states (14 atoms): 49 s on 8 vCPUs (Intel Xeon).", "RPBE single point of a molecule in the DFT code, with a search for lower electronic states (14 atoms): 40 s on 8 vCPUs (Intel Xeon).", "rev-vdW-DF2 single point, with a search for lower electronic states, 3 runs (64 to 78 atoms): 237 to 1,215 s each on 16 vCPUs (AMD EPYC, Intel Xeon).", "optB88-vdW single point, with a search for lower electronic states, 3 runs (64 to 78 atoms): 221 to 799 s each on 16 vCPUs (AMD EPYC, Intel Xeon).", "RPBE single point, with a search for lower electronic states, 3 runs (64 to 78 atoms): 198 to 698 s each on 16 vCPUs (AMD EPYC, Intel Xeon).", "rev-vdW-DF2 single points on 3 structures in the DFT code, with a search for lower electronic states, 2 runs (78 atoms): 2,133 to 2,799 s each on 16 vCPUs (Intel Xeon).", "optB88-vdW single points on 3 structures in the DFT code, with a search for lower electronic states, 2 runs (78 atoms): 1,537 to 2,141 s each on 16 vCPUs (Intel Xeon).", "RPBE single points on 3 structures in the DFT code, with a search for lower electronic states, 2 runs (78 atoms): 2,616 to 2,894 s each on 16 vCPUs (Intel Xeon).", "r²SCAN+rVV10 force constants by finite differences in the DFT code, 16 runs (64 to 78 atoms): 523 to 5,325 s each on 16 vCPUs (AMD EPYC, Intel Xeon).", "r²SCAN+rVV10 force constants by finite differences in the DFT code (14 atoms): 1,168 s on 8 vCPUs (Intel Xeon)."]}